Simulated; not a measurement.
{"formula": "MgHgS2", "space_group": "Pna2_1", "property": "large polarons", "method": {"name": "r²SCAN, by Fröhlich's model and Feynman's solution of it, from the band masses, the Born charges and the vibrations at Γ", "program": "dft", "known_error": "In our tests on six simple semiconductors and halides, the electrons' coupling lay within 20% of the value that follows from measurements in five (listed by Devreese, arXiv:cond-mat/0004497) and was half of it in CuCl (whose measured phonon we took from memory), and holes, edges of d or f bands and compounds of Pb, Bi or Po weren't tested."}, "notes": ["Spin–orbit coupling is left out. Where an edge is made of the levels of Hg, other than s levels, it can change that carrier's mass severalfold, and the other values change with the mass.", "Masses are in electron masses, at the polar phonons' energy from each band edge, and α is the Fröhlich coupling. The model leaves out short-range forces, which can trap a carrier whatever its α.", "The remaining notes are on the crystal's structure and ground state.", "The gap in r²SCAN is typically 20 to 30% too narrow, by our tests."], "values": {"electron_frohlich_coupling": 1.05, "electron_polaron_binding_meV": 30, "electron_polaron_mass_m_e": 0.27, "hole_frohlich_coupling": 2.48, "hole_polaron_binding_meV": 71, "hole_polaron_mass_m_e": 2.6, "mean_longitudinal_polar_phonon_meV": 28}, "structure": {"cell": {"a": 7.107, "b": 8.167, "c": 6.687}, "sites": [["Mg", "4a", 0.0837, 0.1247, 0], ["Hg", "4a", 0.0874, 0.624, 0.0017], ["S", "4a", 0.0745, 0.1175, 0.3661], ["S", "4a", 0.0894, 0.6334, 0.3859]], "relaxed_in": "r²SCAN", "starting_structure": "a calculated one from the Alexandria database"}, "ground_state": {"method": "r²SCAN", "program": "dft", "energy_above_hull_meV_per_atom": 35, "magnetic_order": "none"}, "notes_on_the_results": {"notes": ["ε∞ is 5.42 and ε₀ is 11.2, and 1/ε∞ − 1/ε₀, as a mean over directions, is 0.0954. The longitudinal polar modes that screen most lie between 11 and 48 meV. One mean stands for them only roughly.", "Electrons, at Γ: the conductivity mass is 0.22, and α uses ⟨√m⟩² = 0.22. Summed over the polar modes, α is 1.05, and with a mean phonon of 28 meV the length √(ħ/2mω) is 24.9 Å. The polaron is bound by 29.6 meV, and its mass is 0.27.", "Holes, at Γ: the conductivity mass is 1.5, and α uses ⟨√m⟩² = 1.2, over 2 bands. Summed over the polar modes, α is 2.48, and with a mean phonon of 28 meV the length √(ħ/2mω) is 10.6 Å. The polaron is bound by 71.3 meV, and its mass is 2.6. The bands' mixing, which is left out, would make the polaron heavier. By direction and band, the masses run from about 0.29 to 2.4 or more, so one mass stands for them only roughly.", "Each band within 0.12 eV of an edge is calculated out to 0.4 Å⁻¹ from it, and interpolated smoothly between the calculated directions. The conductivity mass is from the carriers' mean squared speed in those bands, by Boltzmann's weights. Their kT is set to two fifths of the phonons' energy, so that a parabolic band's current would be carried at that energy.", "For the coupling and the range of masses, a band is taken as a parabola in each direction, which understates α and the polaron's mass where it flattens further out. Where it doesn't reach the phonons' energy, the parabola is fitted where it comes nearest to that, and is rough. In the coupling, a split-off band counts by its Boltzmann factor at 300 K, or is left out if it's over 0.04 eV away and flat in some direction. A polaron's mass is the conductivity mass times the factor that Feynman's whole solution gives for the ellipsoid that best fits its band."]}, "run_times": {"this_property": ["r²SCAN DFPT Γ-point phonons, permittivity and Born charges with their ground state (16 atoms, 48 k-points, 150-point k-mesh for the density and further k-points of its own for the field's response): 1.7 min on 16 vCPUs (AMD EPYC).", "r²SCAN single point with band energies (16 atoms, 36 k-points, bands at 56 k-points): 17 s on 16 vCPUs (Intel Xeon).", "Together these used 32 vCPU-minutes."]}}